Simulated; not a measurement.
{"series": "on TiN(111), with a full layer of NH in the places of the next N: HfL₄ binds at N–H and loses L as HL", "what_changes": "the ligand L", "about": "These values are gathered from the members' own records, and the series may have further members that aren't given here. A pair of members is compared in the methods that have both. The methods disagree on it if two put it in opposite orders, each by more than any stated margin, and it's otherwise too close to tell if one is within that margin. Signs are counted likewise. A percentage is null where the mean size is within the margin. Agreement between methods doesn't show that they're right.", "quantities": [{"quantity": "the barrier from the lowest earlier minimum on the surface to the saddle, in eV", "methods_and_checks": ["Plane-wave PAW DFT on slabs in the DFT code, with no zero-point terms. A learned potential proposed the structures, r²SCAN+rVV10 converged them, and any other method is a single point on those. This sort of step missed our check against measurements. Against 4 measured apparent activation energies, of silanes with silica's OH and of water with Al–CH₃, with zero-point terms added, r²SCAN+rVV10 was off by 0.27 eV on average (31% of their mean size), and too low in 2. On the same structures the error was 0.26 eV (30%) in HSE06-D3(BJ), 0.28 eV (33%) in rev-vdW-DF2, 0.48 eV (56%) in RPBE. Of 5 differences over 0.3 eV between those cases, r²SCAN+rVV10 had the right sign in 3, and was off by 0.45 eV (55%) on average. One reference was measured in supercritical CO₂, and one is our slope through two measured rates. No barrier of a metal precursor, or on a nitride, was checked. As a rough test of energies, one molecule's ligand exchanges in r²SCAN+rVV10 released this share of a whole cycle's measured heat, which includes the film's condensation: 72% for Al₂O₃. RPBE has no dispersion term, so can put a state that dispersion binds, as it does a large adsorbed molecule, far too high. The methods' agreement is therefore also counted without it."], "members": [{"member": "Cl", "r²SCAN+rVV10": 0.41, "rev-vdW-DF2": 0.37, "RPBE": 0.4}, {"member": "NEtMe", "note": "Its own record lists a doubt.", "r²SCAN+rVV10": 1.01, "rev-vdW-DF2": 1.06, "RPBE": 2.12}, {"member": "NMe₂", "note": "Its own record lists a doubt.", "r²SCAN+rVV10": 0.69, "rev-vdW-DF2": 0.79, "RPBE": 1.86}], "agreement": {"margin": 0.03, "all methods but RPBE": {"on_each_member's_sign": {"agree": 3, "disagree": 0}, "on_each_pair's_order": {"agree": 3, "disagree": 0}}, "all methods": {"on_each_member's_sign": {"agree": 3, "disagree": 0}, "on_each_pair's_order": {"agree": 3, "disagree": 0}}, "rev-vdW-DF2 against r²SCAN+rVV10": {"on_each_member's_sign": {"agree": 3, "disagree": 0}, "on_each_pair's_order": {"agree": 3, "disagree": 0}, "mean_difference": 0.0367, "mean_absolute_difference_as_percent_of_the_mean_size": 9.0, "mean_absolute_difference_in_changes_between_members_as_percent_of_their_mean_size": 23.3}, "RPBE against r²SCAN+rVV10": {"on_each_member's_sign": {"agree": 3, "disagree": 0}, "on_each_pair's_order": {"agree": 3, "disagree": 0}, "mean_difference": 0.757, "mean_absolute_difference_as_percent_of_the_mean_size": 108.5, "mean_absolute_difference_in_changes_between_members_as_percent_of_their_mean_size": 196.7}}}, {"quantity": "the largest rise on the whole way from the reactants to the products, any desorption included, in eV", "methods_and_checks": ["Plane-wave PAW DFT on slabs in the DFT code, with no zero-point terms. A learned potential proposed the structures, r²SCAN+rVV10 converged them, and any other method is a single point on those. This sort of step missed our check against measurements. Against 4 measured apparent activation energies, of silanes with silica's OH and of water with Al–CH₃, with zero-point terms added, r²SCAN+rVV10 was off by 0.27 eV on average (31% of their mean size), and too low in 2. On the same structures the error was 0.26 eV (30%) in HSE06-D3(BJ), 0.28 eV (33%) in rev-vdW-DF2, 0.48 eV (56%) in RPBE. Of 5 differences over 0.3 eV between those cases, r²SCAN+rVV10 had the right sign in 3, and was off by 0.45 eV (55%) on average. One reference was measured in supercritical CO₂, and one is our slope through two measured rates. No barrier of a metal precursor, or on a nitride, was checked. As a rough test of energies, one molecule's ligand exchanges in r²SCAN+rVV10 released this share of a whole cycle's measured heat, which includes the film's condensation: 72% for Al₂O₃. RPBE has no dispersion term, so can put a state that dispersion binds, as it does a large adsorbed molecule, far too high. The methods' agreement is therefore also counted without it."], "members": [{"member": "Cl", "r²SCAN+rVV10": 0.44, "rev-vdW-DF2": 0.4, "RPBE": 0.8}, {"member": "NEtMe", "note": "Its own record lists a doubt.", "r²SCAN+rVV10": 1.01, "rev-vdW-DF2": 1.06, "RPBE": 2.98}, {"member": "NMe₂", "note": "Its own record lists a doubt.", "r²SCAN+rVV10": 0.69, "rev-vdW-DF2": 0.79, "RPBE": 2.65}], "agreement": {"margin": 0.03, "all methods but RPBE": {"on_each_member's_sign": {"agree": 3, "disagree": 0}, "on_each_pair's_order": {"agree": 3, "disagree": 0}}, "all methods": {"on_each_member's_sign": {"agree": 3, "disagree": 0}, "on_each_pair's_order": {"agree": 3, "disagree": 0}}, "rev-vdW-DF2 against r²SCAN+rVV10": {"on_each_member's_sign": {"agree": 3, "disagree": 0}, "on_each_pair's_order": {"agree": 3, "disagree": 0}, "mean_difference": 0.0367, "mean_absolute_difference_as_percent_of_the_mean_size": 8.9, "mean_absolute_difference_in_changes_between_members_as_percent_of_their_mean_size": 24.6}, "RPBE against r²SCAN+rVV10": {"on_each_member's_sign": {"agree": 3, "disagree": 0}, "on_each_pair's_order": {"agree": 3, "disagree": 0}, "mean_difference": 1.43, "mean_absolute_difference_as_percent_of_the_mean_size": 200.5, "mean_absolute_difference_in_changes_between_members_as_percent_of_their_mean_size": 282.5}}}, {"quantity": "the saddle's energy from the gas, in eV", "methods_and_checks": ["Plane-wave PAW DFT on slabs in the DFT code, with no zero-point terms. A learned potential proposed the structures, r²SCAN+rVV10 converged them, and any other method is a single point on those. This sort of step missed our check against measurements. Against 4 measured apparent activation energies, of silanes with silica's OH and of water with Al–CH₃, with zero-point terms added, r²SCAN+rVV10 was off by 0.27 eV on average (31% of their mean size), and too low in 2. On the same structures the error was 0.26 eV (30%) in HSE06-D3(BJ), 0.28 eV (33%) in rev-vdW-DF2, 0.48 eV (56%) in RPBE. Of 5 differences over 0.3 eV between those cases, r²SCAN+rVV10 had the right sign in 3, and was off by 0.45 eV (55%) on average. One reference was measured in supercritical CO₂, and one is our slope through two measured rates. No barrier of a metal precursor, or on a nitride, was checked. As a rough test of energies, one molecule's ligand exchanges in r²SCAN+rVV10 released this share of a whole cycle's measured heat, which includes the film's condensation: 72% for Al₂O₃. RPBE has no dispersion term, so can put a state that dispersion binds, as it does a large adsorbed molecule, far too high. The methods' agreement is therefore also counted without it."], "members": [{"member": "Cl", "r²SCAN+rVV10": -1.14, "rev-vdW-DF2": -0.95, "RPBE": 0.8}, {"member": "NEtMe", "note": "Its own record lists a doubt.", "r²SCAN+rVV10": -0.21, "rev-vdW-DF2": 0.02, "RPBE": 2.89}, {"member": "NMe₂", "note": "Its own record lists a doubt.", "r²SCAN+rVV10": -0.24, "rev-vdW-DF2": 0.02, "RPBE": 2.65}], "agreement": {"margin": 0.03, "all methods but RPBE": {"on_each_member's_sign": {"agree": 1, "disagree": 0, "too_close_to_tell": 2}, "on_each_pair's_order": {"agree": 2, "disagree": 0, "too_close_to_tell": 1}}, "all methods": {"on_each_member's_sign": {"agree": 0, "disagree": 3}, "on_each_pair's_order": {"agree": 2, "disagree": 0, "too_close_to_tell": 1}}, "rev-vdW-DF2 against r²SCAN+rVV10": {"on_each_member's_sign": {"agree": 1, "disagree": 0, "too_close_to_tell": 2}, "on_each_pair's_order": {"agree": 2, "disagree": 0, "too_close_to_tell": 1}, "mean_difference": 0.227, "mean_absolute_difference_as_percent_of_the_mean_size": 42.8, "mean_absolute_difference_in_changes_between_members_as_percent_of_their_mean_size": 7.5}, "RPBE against r²SCAN+rVV10": {"on_each_member's_sign": {"agree": 0, "disagree": 3}, "on_each_pair's_order": {"agree": 2, "disagree": 0, "too_close_to_tell": 1}, "mean_difference": 2.64, "mean_absolute_difference_as_percent_of_the_mean_size": 498.7, "mean_absolute_difference_in_changes_between_members_as_percent_of_their_mean_size": 124.7}}}, {"quantity": "the adsorption energy, in eV", "methods_and_checks": ["Plane-wave PAW DFT on slabs in the DFT code, with no zero-point terms. A learned potential proposed the structures, r²SCAN+rVV10 converged them, and any other method is a single point on those. This sort of step missed our check against measurements. Against 4 measured apparent activation energies, of silanes with silica's OH and of water with Al–CH₃, with zero-point terms added, r²SCAN+rVV10 was off by 0.27 eV on average (31% of their mean size), and too low in 2. On the same structures the error was 0.26 eV (30%) in HSE06-D3(BJ), 0.28 eV (33%) in rev-vdW-DF2, 0.48 eV (56%) in RPBE. Of 5 differences over 0.3 eV between those cases, r²SCAN+rVV10 had the right sign in 3, and was off by 0.45 eV (55%) on average. One reference was measured in supercritical CO₂, and one is our slope through two measured rates. No barrier of a metal precursor, or on a nitride, was checked. As a rough test of energies, one molecule's ligand exchanges in r²SCAN+rVV10 released this share of a whole cycle's measured heat, which includes the film's condensation: 72% for Al₂O₃. RPBE has no dispersion term, so can put a state that dispersion binds, as it does a large adsorbed molecule, far too high. The methods' agreement is therefore also counted without it."], "members": [{"member": "Cl", "r²SCAN+rVV10": -1.55, "rev-vdW-DF2": -1.32, "RPBE": 0.4}, {"member": "NEtMe", "note": "Its own record lists a doubt.", "r²SCAN+rVV10": -1.21, "rev-vdW-DF2": -1.04, "RPBE": 0.77}, {"member": "NMe₂", "note": "Its own record lists a doubt.", "r²SCAN+rVV10": -0.93, "rev-vdW-DF2": -0.77, "RPBE": 0.79}], "agreement": {"margin": 0.03, "all methods but RPBE": {"on_each_member's_sign": {"agree": 3, "disagree": 0}, "on_each_pair's_order": {"agree": 3, "disagree": 0}}, "all methods": {"on_each_member's_sign": {"agree": 0, "disagree": 3}, "on_each_pair's_order": {"agree": 2, "disagree": 0, "too_close_to_tell": 1}}, "rev-vdW-DF2 against r²SCAN+rVV10": {"on_each_member's_sign": {"agree": 3, "disagree": 0}, "on_each_pair's_order": {"agree": 3, "disagree": 0}, "mean_difference": 0.187, "mean_absolute_difference_as_percent_of_the_mean_size": 15.2, "mean_absolute_difference_in_changes_between_members_as_percent_of_their_mean_size": 11.3}, "RPBE against r²SCAN+rVV10": {"on_each_member's_sign": {"agree": 0, "disagree": 3}, "on_each_pair's_order": {"agree": 2, "disagree": 0, "too_close_to_tell": 1}, "mean_difference": 1.88, "mean_absolute_difference_as_percent_of_the_mean_size": 153.1, "mean_absolute_difference_in_changes_between_members_as_percent_of_their_mean_size": 41.9}}}, {"quantity": "the reaction energy, in eV", "methods_and_checks": ["Plane-wave PAW DFT on slabs in the DFT code, with no zero-point terms. A learned potential proposed the structures, r²SCAN+rVV10 converged them, and any other method is a single point on those. This sort of step missed our check against measurements. Against 4 measured apparent activation energies, of silanes with silica's OH and of water with Al–CH₃, with zero-point terms added, r²SCAN+rVV10 was off by 0.27 eV on average (31% of their mean size), and too low in 2. On the same structures the error was 0.26 eV (30%) in HSE06-D3(BJ), 0.28 eV (33%) in rev-vdW-DF2, 0.48 eV (56%) in RPBE. Of 5 differences over 0.3 eV between those cases, r²SCAN+rVV10 had the right sign in 3, and was off by 0.45 eV (55%) on average. One reference was measured in supercritical CO₂, and one is our slope through two measured rates. No barrier of a metal precursor, or on a nitride, was checked. As a rough test of energies, one molecule's ligand exchanges in r²SCAN+rVV10 released this share of a whole cycle's measured heat, which includes the film's condensation: 72% for Al₂O₃. RPBE has no dispersion term, so can put a state that dispersion binds, as it does a large adsorbed molecule, far too high. The methods' agreement is therefore also counted without it."], "members": [{"member": "Cl", "r²SCAN+rVV10": -1.2, "rev-vdW-DF2": -1.04, "RPBE": 0.06}, {"member": "NEtMe", "note": "Its own record lists a doubt.", "r²SCAN+rVV10": -1.66, "rev-vdW-DF2": -1.41, "RPBE": 0.67}, {"member": "NMe₂", "note": "Its own record lists a doubt.", "r²SCAN+rVV10": -1.5, "rev-vdW-DF2": -1.24, "RPBE": 0.61}], "agreement": {"margin": 0.03, "all methods but RPBE": {"on_each_member's_sign": {"agree": 3, "disagree": 0}, "on_each_pair's_order": {"agree": 3, "disagree": 0}}, "all methods": {"on_each_member's_sign": {"agree": 0, "disagree": 3}, "on_each_pair's_order": {"agree": 0, "disagree": 3}}, "rev-vdW-DF2 against r²SCAN+rVV10": {"on_each_member's_sign": {"agree": 3, "disagree": 0}, "on_each_pair's_order": {"agree": 3, "disagree": 0}, "mean_difference": 0.223, "mean_absolute_difference_as_percent_of_the_mean_size": 15.4, "mean_absolute_difference_in_changes_between_members_as_percent_of_their_mean_size": 21.7}, "RPBE against r²SCAN+rVV10": {"on_each_member's_sign": {"agree": 0, "disagree": 3}, "on_each_pair's_order": {"agree": 0, "disagree": 3}, "mean_difference": 1.9, "mean_absolute_difference_as_percent_of_the_mean_size": 130.7, "mean_absolute_difference_in_changes_between_members_as_percent_of_their_mean_size": 232.6}}}]}